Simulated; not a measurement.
{"formula": "InTaO4", "space_group": "P2/c", "property": "a first look at the mean thermal expansion and, from orthorhombic up, each axis's", "method": {"name": "quasi-harmonic phonons in a learned potential, starting from the crystal as relaxed in r²SCAN", "program": "the learned potential PET-MAD", "settings": {"potential": "PET-MAD"}, "run_in": "PET-MAD", "by_quantity": ["bulk modulus: PET-MAD, Reuss's bound at 300 K, on a structure that the potential relaxed and DFT didn't", "Grüneisen parameter: PET-MAD, quasi-harmonic to first order, on a structure that the potential relaxed and DFT didn't, at 300 K", "heat capacity: PET-MAD, quasi-harmonic to first order, at constant pressure, on a structure that the potential relaxed and DFT didn't, at 300 K", "linear thermal expansion: PET-MAD, quasi-harmonic to first order, on a structure that the potential relaxed and DFT didn't, at 300 K; a mean over directions", "mean linear thermal expansion: PET-MAD, quasi-harmonic to first order, on a structure that the potential relaxed and DFT didn't; a mean over directions"], "in_general": "The potential, not DFT, relaxes the crystal, whose phonons are calculated with it pulled and pushed. Grüneisen's relation gives the expansion, at the volume of 0 K. A potential's phonons can change erratically with strain. Which axis expands most is often wrong. The potential gives the forces and stresses. Our own scripts relax the crystal and take its compliance and force constants by finite differences, phonopy interpolates those, and the scripts sum over the modes.", "caveats": ["This first-order formula was chosen here over the full quasi-harmonic one because it matched measured expansions better, and this crystal may have been among those compared."]}, "structure": {"cell": {"a": 4.843, "b": 5.799, "c": 5.168, "beta": 91.31}, "sites": [["In", "2e", 0, 0.1772, 0.25], ["Ta", "2f", 0.5, 0.6733, 0.25], ["O", "4g", 0.2404, 0.1202, 0.5994], ["O", "4g", 0.2856, 0.3969, 0.0633]], "relaxed_in": "r²SCAN", "starting_structure": "a measured one from the Crystallography Open Database"}, "values": {"mean_linear_thermal_expansion_at_300_K_by_a_learned_potential_in_10⁻⁶/K": 4.1, "mean_linear_thermal_expansion_from_300_to_1000_K_by_a_learned_potential_in_10⁻⁶/K": 5.3, "mean_Grüneisen_parameter_at_300_K_by_a_learned_potential": 0.86, "thermal_pressure_coefficient_at_300_K_by_a_learned_potential_in_MPa/K": 2.25, "Reuss_bulk_modulus_at_300_K_by_a_learned_potential_in_GPa": "179.9 (and 184.9 at 0 K without vibrations)", "heat_capacity_at_constant_pressure_at_300_K_by_a_learned_potential_in_J/(K·mol_of_atoms)": 19.1, "thermal_expansion_along_a_at_300_K_by_a_learned_potential_in_10⁻⁶/K": null, "thermal_expansion_along_b_at_300_K_by_a_learned_potential_in_10⁻⁶/K": null, "thermal_expansion_along_c_at_300_K_by_a_learned_potential_in_10⁻⁶/K": null}, "notes_on_the_results": {"notes": ["Thermal expansion, quasi-harmonic to first order, in the learned potential PET-MAD, which learned r²SCAN. The potential itself relaxed the crystal, to 12.03 Å³ per atom, and every value here is for that structure, which DFT didn't relax. The phonons are on a dense mesh, with the crystal pulled and pushed a little. This tool gives the axes only where the symmetry is clearly orthorhombic or higher. It leaves out electrons, spins, defects, melting and other changes of phase, and any anharmonicity beyond the modes' shift with strain.", "At 300 K the mean linear coefficient is 4.1 × 10⁻⁶/K. The mean coefficient is 1.2 at 100 K, 2.9 at 200 K, 4.8 at 400 K, 5.2 at 500 K, 5.6 at 700 K, 5.8 at 1000 K and 5.9 at 1300 K, and averages 5.3 from 300 to 1000 K. The modes and the stiffness are kept as at 0 K, so a real crystal's coefficient usually rises further when hot.", "At 300 K the coefficient is the mean Grüneisen parameter, 0.86, times the heat capacity, 2.62 J/(K cm³), over three times the bulk modulus, 181.1 GPa by Reuss's bound, all at the volume that zero-point motion gives at 0 K. The first two multiply to the thermal pressure coefficient, by which the pressure rises at fixed volume: 2.25 MPa/K.", "The lowest third of the modes, at 142 cm⁻¹ on average and with 41% of their kinetic energy on In, have a Grüneisen parameter of 0.58, and add 1.2 × 10⁻⁶/K to the mean coefficient. For the middle third (325 cm⁻¹, 84% on O) those are 0.76 and 1.3, and for the highest (607 cm⁻¹, 97% on O) 1.52 and 1.7.", "Zero-point motion changes the static crystal's volume by +0.57%, and warming to 300 K by a further +0.18%. That takes the bulk modulus from the static crystal's 184.9 GPa to 179.9. The heat capacity at 300 K is 19.1 J/(K·mol of atoms) at constant volume, and 19.1 at constant pressure."]}, "run_times": {"this_calculation": ["The learned potential PET-MAD, relaxation (12 atoms): 12 s on 4 vCPUs (AMD EPYC).", "The learned potential PET-MAD, relaxation, and quasi-harmonic phonons in supercells (12-atom unit cell): 84 s on 4 vCPUs (AMD EPYC).", "Together these used 6.4 vCPU-minutes."]}}